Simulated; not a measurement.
{"step": "N2O* → N2* + O*", "face": "Ru(0001)", "about": "Part of a network of reactions for the thermal atomic layer deposition of Ru on itself. The slab was cut from the crystal at rev-vdW-DF2's lattice (a = 2.711, c = 4.276 Å), and is 6.4 Å thick, with its lowest 50% of atoms held. In rev-vdW-DF2's tests of this slab with Cl, CO and an adatom, a finer k-mesh than the energies' moved an energy of adsorption by up to 0.01 eV (0.5%), a wider cell (where the site was the same) by 0.01 eV (0.6%), and more held layers by 0.07 eV (3.3%), where the percentages are of those energies' mean size.", "method": "Plane-wave PAW DFT in our DFT code. rev-vdW-DF2 made the structures and vibrations, from starts that learned potentials proposed, and r²SCAN+rVV10, optB88-vdW and RPBE are single points on those structures. optB88-vdW is close kin to rev-vdW-DF2, so their agreement shows little, and RPBE has no dispersion, so it binds large fragments too weakly. A star marks what is adsorbed. Each fragment is alone in its cell on a clean face, where a film that grows is crowded and rough. Energies are electronic, with no zero-point energy unless they say so. The slab is Ru64, with its lowest 32 atoms held, in a cell of 1.02 nm² by 22.5 Å, with a dipole correction. Its k-mesh is 2×2 shifted for structures and 3×3 shifted for energies, which are extrapolated from a Gaussian smearing of 0.2 eV. Each energy had a search for lower electronic states. rev-vdW-DF2's also tested for a magnet, and the other methods have spin only where it found one. Wavenumbers are with the slab held still, so by the reduced mass the stretch of a bond to one of its atoms is too low, by up to about half where that atom is much the lighter. Reactants and products are each at their lowest found, and apart, from runs that aren't among those timed here. For a metal complex that any cycle doses, a whole silane, H2, O2, O3 and N2O, that is only among the forms in which it lands from the gas. Free molecules and solids were relaxed in rev-vdW-DF2 too, in cells and meshes of their own, and each method has one cutoff for them and the slab. Atoms count as bonded within 1.22 times the sum of their covalent radii plus 0.1 Å, and hollows of different stacking aren't told apart.", "search": "The learned potential PET-MAD began 18 scans and 40 guesses with the bonds half made, and refined the lowest, which it also tried at 24 other places. Another learned potential climbed from 32 copies of the lowest tops. DFT tried 4 of the lowest paths, and a lower one may exist. Moves between sites and conformers are taken to be faster than the step. One calculator jumped between all these structures, which is the likely cause of any warning on its trajectory's energy.", "known_errors": ["Against 15 barriers of small molecules on Ru, Rh, Ir and NiAl, derived from measurements (three are those of functionals that match molecular beams, one of them RPBE), the mean absolute error was 0.41 eV (46% of the mean size) in rev-vdW-DF2, 0.50 (55%) in r²SCAN+rVV10, 0.35 (39%) in optB88-vdW and 0.16 (18%) in RPBE. On average rev-vdW-DF2 put the 7 from the gas 0.56 eV (77%) too low, the 5 splittings on the surface 0.29 eV (31%) too low and the 3 recombinations 0.28 eV (22%) too high. In rev-vdW-DF2, 29 differences between them of over 0.2 eV (0.87 on average) were 58% off, and 86% had the right sign. So rev-vdW-DF2 missed our pass mark (0.2 eV and 25%, with differences under 50% off and 85% right in sign). RPBE met it. Trends between faces are barely tested. No measured case had a halogen, a precursor or a large ligand, or was on Mo or a silicide.", "A random 162 steps were searched again on PET-MAD alone, about three times as hard and from another seed. In rev-vdW-DF2 its top was over 0.1 eV lower (about 14% of a typical barrier) in 24, and that much higher in 11. Only 10 of the lower ones were converged saddles that lead to the products, and those were at most 0.5 eV lower.", "As a test of the program alone, VASP made r²SCAN+rVV10 single points on the same structures for 1099 steps of smaller fragments without spin. Its barriers differed from our DFT code's by a mean 0.004 eV (0.6% of their mean size), and by at most 0.03."], "outcome": "The top is a saddle that was converged on DFT's forces, with a negative curvature along its mode. DFT relaxations from its two sides gave the structures before and after it. Those could stop at 0.05 eV/Å, so either may be a shelf and no true minimum.", "top_above_the_reactants_eV": {"rev-vdW-DF2": 0.04, "r²SCAN+rVV10": 0.02, "optB88-vdW": 0.04, "RPBE": 0.08, "range": "0.06 eV, of values near zero (0.02 eV without RPBE)"}, "top_above_the_free_molecule_eV": {"rev-vdW-DF2": -1.21, "r²SCAN+rVV10": -1.44, "optB88-vdW": -1.17, "RPBE": -0.12, "range": "1.32 eV, 134% of their mean size (0.27 eV without RPBE)", "signs": "agree"}, "reaction_energy_eV": {"rev-vdW-DF2": -2.83, "r²SCAN+rVV10": -2.99, "optB88-vdW": -2.95, "RPBE": -3.04, "range": "0.21 eV, 7% of their mean size (0.16 eV without RPBE)", "signs": "agree"}, "rates": {"about": "By transition-state theory, at kT/h over the highest in free energy of the top and the two sides, with no tunnelling, diffusion or count of equivalent paths. Where two fragments meet, a constant is per site, and is to be multiplied by both coverages. The adsorbate's atoms vibrate harmonically on a rigid slab, with imaginary modes and those under 50 cm⁻¹ raised to that, which understates the entropy of what is loosely bound.", "°C": [200, 300, 400], "forward": {"rev-vdW-DF2_zero_point_change_to_the_top_eV": -0.01, "rev-vdW-DF2_prefactor_over_the_top_at_300_°C_per_s": "3.2e+12", "log10_rate_constant_per_s": {"rev-vdW-DF2": [12.1, 12.2, 12.2], "r²SCAN+rVV10": [12.3, 12.3, 12.4], "optB88-vdW": [12.1, 12.2, 12.2], "RPBE": [11.7, 11.9, 12.0], "range": [0.6, 0.4, 0.4], "range_without_RPBE": [0.2, 0.1, 0.2]}}, "backward": {"rev-vdW-DF2_zero_point_change_to_the_top_eV": -0.03, "rev-vdW-DF2_prefactor_over_the_top_at_300_°C_per_s": "4.1e+11", "log10_rate_constant_per_s": {"rev-vdW-DF2": [-18.5, -13.3, -9.6], "r²SCAN+rVV10": [-20.1, -14.6, -10.7], "optB88-vdW": [-19.8, -14.4, -10.5], "RPBE": [-21.2, -15.5, -11.5], "range": [2.7, 2.2, 1.9], "range_without_RPBE": [1.6, 1.3, 1.1]}}, "from_the_gas": {"about": "Of an ideal gas that is trapped at every collision, and then either leaves or takes this step, on 15 sites a nm².", "collisions_per_site_and_s_at_10_Pa": [12000.0, 11000.0, 10000.0], "log10_chance_per_collision": {"rev-vdW-DF2": [0.0, 0.0, 0.0], "r²SCAN+rVV10": [0.0, 0.0, 0.0], "optB88-vdW": [0.0, 0.0, 0.0], "RPBE": [-2.7, -3.0, -3.1], "range": [2.7, 3.0, 3.1], "range_without_RPBE": [0.0, 0.0, 0.0]}}}, "in_rev-vdW-DF2": {"apart": {"N2O*": "N to 3 Ru; N to 1 Ru; O to 1 Ru", "N2*": "N to 1 Ru", "O*": "O to 3 Ru"}, "along_the_path": {"before": {"eV_against_the_top_on_the_structures_mesh": -0.03, "parting_N2–O3_Å": 1.38, "bonded": "N to 3 Ru; N to 1 Ru; O to 1 Ru"}, "top": {"eV_against_the_top_on_the_structures_mesh": 0.0, "parting_N2–O3_Å": 1.43, "bonded": "N to 3 Ru; N to 1 Ru; O to 1 Ru"}, "after": {"eV_against_the_top_on_the_structures_mesh": -2.82, "parting_N2–O3_Å": 4.67, "bonded": "N to 1 Ru; O to 3 Ru"}}, "at_the_top": {"bonds_to_the_slab_Å": {"N1–Ru(s)": [2.01, 2.04, 2.1], "N2–Ru(s)": [2.15], "O3–Ru(s)": [2.06]}, "own_bonds_Å": {"N1–N2": 1.35, "N2–O3": 1.43}, "bader_charge_e": -1.2, "bader_charges_e": {"N1": -0.61, "N2": 0.0, "O3": -0.59}, "work_function_eV": {"clean": 5.3, "with_it": 5.6}, "d_band_centre_of_the_bonded_atoms_when_clean_eV": -1.46, "largest_move_of_a_slab_atom_Å": 0.17, "wavenumbers_cm-1": "54i 215 305 342 425 437 607 689 950", "structure_Å": "N1 0.00 0.00 1.25; N2 -1.13 -0.11 1.98; O3 -1.77 1.16 1.91; Ru(s) -1.41 -0.93 0.01; Ru(s) 1.38 -0.93 0.09; Ru(s) 0.02 1.61 0.06; Ru(s) -2.71 1.42 0.09"}}, "run_times": ["a search for a fragment's poses with the learned potential PET-MAD (67 atoms): 562 s on 16 vCPUs (AMD EPYC).", "a search for a step's saddles with the learned potential PET-MAD (67 atoms): 1,170 s on 16 vCPUs (AMD EPYC).", "rev-vdW-DF2 search for a saddle and its ends in our DFT code, with the learned potential PET-MAD choosing the steps, 2 runs (67 atoms): 619 to 915 s each on 16 vCPUs (AMD EPYC).", "rev-vdW-DF2 relaxation of a slab in our DFT code (64 atoms): 29 s on 16 vCPUs (AMD EPYC).", "rev-vdW-DF2 single point on a slab in our DFT code, with a search for lower electronic states, 3 runs (64 to 67 atoms): 16 to 333 s each on 16 vCPUs (AMD EPYC).", "r²SCAN+rVV10 single point on a slab in our DFT code, with a search for lower electronic states, 2 runs (64 to 67 atoms): 130 to 165 s each on 16 vCPUs (AMD EPYC).", "optB88-vdW single point on a slab in our DFT code, with a search for lower electronic states, 2 runs (64 to 67 atoms): 32 to 66 s each on 16 vCPUs (AMD EPYC).", "RPBE single point on a slab in our DFT code, with a search for lower electronic states, 2 runs (64 to 67 atoms): 24 to 39 s each on 16 vCPUs (AMD EPYC).", "searches for saddles and their ends with a learned potential, and not DFT (67 atoms): 7 s on one shared H100.", "rev-vdW-DF2 force constants of an adsorbate by finite differences in our DFT code (67 atoms): 204 s on 16 vCPUs (AMD EPYC)."]}